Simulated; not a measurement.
{"material": "amorphous SiO₂/largely crystalline HfO₂ with an oxide layer of 75% B and 25% Lu", "family": "dipole layers between amorphous silica and largely crystalline hafnia", "design": {"dopant": "Lu", "codopant": "B", "share": 75}, "added_cations_1e14_per_cm2": {"B": 5.44, "Lu": 1.81}, "method": "Learned potentials made this structure. NEP89 quenched the two films, and PET-MAD relaxed them, and then, with every mass set to 25 u, melted the middle of the stack at 5000 K, held it at 3200 K for 4.5 ps, cooled it to 1400 K in 9 ps and then to 100 K, and relaxed it. r²SCAN at 500 eV (PAW, Γ point, dipole correction) then relaxed it for up to 12 steps, towards 0.12 eV/Å. Atoms tagged 0 stayed where the potentials put them, and those tagged 2 moved as one body. The undoped stacks' and crystalline oxides' values were calculated beforehand in the DFT code, with the same PAW files. A threshold shift is the vacuum step of a blank, which is the same stack with a layer of HfO₂, less this stack's.", "check_against_measurements": "This method missed its check: for six elements, differences between mean shifts were 0.32 V off, where 0.25 was allowed and predicting no change gives 0.44. That supports a large change's direction, and not its size. The other quantities are unchecked. No measured shift was compared for B. No measured shift was compared for Lu.", "limits": "There is no silicon channel, gate metal or fixed charge, and the layer was put at the interface by hand. The potentials have no explicit long-range electrostatics. PET-MAD's energies favour large dipoles more than r²SCAN's do, so it probably exaggerates differences between layers. The slab's free faces can set its gap. The melt's height is fixed by an assumed volume for each oxide, which the added thickness mostly repeats.", "note": "This is one small glass. Its step scatters from glass to glass by 0.6 to 1.2 V, depending on the layer, so only the mean of many is a prediction. A state's shares are as the DFT code divides it among the atoms, and another division would give other shares.", "zero_of_the_shifts": "The blank only adds HfO₂ to HfO₂, which should shift nothing, yet its vacuum step lies 0.26 ± 0.05 V from that of the stack with no layer, for an unknown cause. So the zero of these shifts is unsure by about that much, and those from the blank were mostly more negative than the measured ones. This layer's mean shift is negative from the blank and positive from the stack with no layer, so the calculation doesn't show which way it moves a threshold.", "threshold_shift_of_all_cells_V": {"mean": -0.133, "standard_error": 0.079, "cells": 128, "mean_from_the_stack_with_no_layer": 0.132}, "r2SCAN": {"vacuum_step_hafnia_less_silica_eV": -1.657, "slab_gap_eV": 4.339, "highest_filled_state_shares": {"O": 0.94, "Si": 0.0, "Hf": 0.05, "B": 0.0, "Lu": 0.01}, "lowest_empty_state_shares": {"O": 0.43, "Si": 0.0, "Hf": 0.55, "B": 0.01, "Lu": 0.02}, "threshold_shift_V": 0.306, "largest_force_left_eV_per_angstrom": 0.043, "dopants": {"B": {"effective_coordination_number": 3.13, "oxygen_bond_angstrom": 1.39, "share_of_its_oxygens_on_Si": 0.35, "share_of_its_oxygens_on_Hf": 0.65}, "Lu": {"effective_coordination_number": 4.58, "oxygen_bond_angstrom": 2.171, "share_of_its_oxygens_on_Si": 0.33, "share_of_its_oxygens_on_Hf": 0.56}}, "Si_O_Si_bridges": 43, "oxygens_on_one_Si": 10, "O_O_bonds": 0}, "structure_from_the_learned_potentials": {"cell_angstrom": [10.5, 10.5, 28.0], "elements": "O O O O Si O O Si O Si O Si O O O O O Si Si O O Si Si Si O Si O O O Si O O O Si Si O O O Si O Si O O Si O Si O O Si O O O O O Si O O O O O O Si O Si Si O O O Si O O Si O O Hf O O O O O Hf O Hf Hf O O O Hf Hf O Hf Hf O O Hf Hf O O O O O O O O O Hf O O Hf Hf O O O O O O O Hf O O O Hf Hf Hf O Hf Hf O O O Hf O O O Hf O O O Hf O Hf O Hf O O B Lu B O O B O O O B O O O B B O O Lu O", "tags": "11101010110011101010101001111111010100000111000000000001100111001111000111221212221211212222211111112212122121221211212111211122221221122111212211111111111111111111", "positions_angstrom": [[2.574, 5.088, 11.207], [8.239, 8.312, 9.584], [8.943, 10.298, 11.231], [5.884, 2.443, 5.276], [10.135, 3.154, 13.239], [0.564, 1.267, 5.191], [10.462, 1.948, 14.302], [8.22, 1.629, 8.076], [8.97, 6.034, 8.988], [2.952, 5.972, 9.908], [4.979, 0.571, 7.042], [3.121, 4.092, 7.459], [7.015, 9.233, 12.553], [0.278, 9.136, 9.479], [1.561, 6.661, 12.917], [8.508, 2.124, 5.037], [10.096, 8.113, 11.768], [9.2, 8.319, 5.654], [1.526, 8.367, 8.778], [8.0, 7.351, 5.048], [5.467, 0.766, 9.674], [5.835, 0.018, 8.295], [9.481, 8.948, 10.474], [1.862, 1.843, 8.554], [3.276, 1.653, 5.408], [4.291, 8.045, 8.739], [8.465, 1.836, 9.638], [3.324, 4.895, 8.806], [10.387, 5.444, 11.41], [1.303, 5.267, 12.178], [9.948, 3.84, 9.564], [1.658, 6.879, 9.471], [7.012, 6.582, 7.325], [9.277, 5.121, 10.261], [3.934, 6.487, 5.946], [3.011, 9.026, 8.985], [9.583, 1.3, 7.273], [5.411, 6.386, 5.252], [4.66, 1.943, 6.226], [0.157, 7.94, 5.004], [6.974, 6.236, 5.723], [1.91, 9.254, 12.438], [3.161, 1.905, 9.471], [9.882, 2.367, 10.203], [1.915, 0.639, 7.462], [9.534, 1.0, 5.67], [1.792, 3.168, 7.591], [2.84, 7.321, 5.087], [8.152, 7.243, 8.285], [7.395, 0.229, 7.888], [2.162, 9.77, 5.201], [4.149, 7.168, 7.388], [7.429, 4.682, 5.405], [3.195, 5.057, 6.171], [1.643, 8.293, 5.584], [3.507, 0.097, 11.348], [4.243, 6.98, 9.987], [9.048, 9.944, 5.402], [7.467, 2.858, 7.318], [7.79, 7.576, 14.059], [4.661, 2.497, 11.553], [7.975, 0.059, 12.554], [4.41, 3.12, 7.315], [1.981, 0.748, 5.816], [4.226, 1.356, 10.558], [0.653, 1.592, 9.607], [5.621, 8.927, 8.55], [9.13, 4.216, 13.798], [7.337, 3.072, 5.71], [9.196, 7.953, 7.256], [1.437, 8.235, 7.181], [0.843, 8.112, 12.848], [3.842, 6.255, 15.879], [0.201, 8.364, 19.17], [2.178, 0.486, 22.568], [0.425, 6.885, 22.992], [6.005, 5.856, 17.157], [2.181, 9.733, 20.984], [7.668, 5.884, 19.064], [5.679, 9.74, 20.98], [9.177, 0.487, 22.566], [5.678, 7.213, 21.181], [9.05, 10.002, 18.838], [5.678, 0.49, 22.564], [2.041, 7.08, 18.068], [8.41, 1.534, 15.645], [5.678, 1.963, 21.174], [4.462, 4.375, 15.885], [7.429, 8.327, 21.464], [7.429, 4.444, 22.937], [5.678, 5.739, 22.569], [0.43, 3.072, 21.466], [3.929, 4.444, 22.94], [10.335, 0.1, 15.78], [9.152, 8.609, 15.221], [7.342, 2.42, 17.012], [2.673, 4.034, 17.046], [5.759, 8.469, 17.271], [6.384, 3.582, 15.335], [8.932, 10.388, 13.952], [0.428, 4.442, 22.937], [9.179, 7.208, 21.171], [7.494, 3.289, 19.271], [7.431, 6.887, 22.991], [7.462, 8.606, 19.352], [7.429, 3.077, 21.463], [2.178, 7.205, 21.178], [0.491, 3.487, 19.26], [3.927, 8.325, 21.468], [9.247, 4.497, 18.873], [7.428, 9.694, 22.939], [0.427, 9.692, 22.934], [5.39, 3.22, 17.597], [2.178, 1.955, 21.176], [7.394, 0.654, 18.342], [4.293, 0.505, 18.306], [3.926, 6.885, 22.996], [5.919, 4.691, 18.912], [9.179, 1.958, 21.176], [0.208, 5.978, 18.773], [3.528, 3.208, 19.374], [2.144, 4.799, 18.871], [3.928, 3.076, 21.466], [7.445, 7.328, 17.669], [7.106, 6.969, 11.87], [4.09, 7.194, 17.607], [2.178, 5.736, 22.569], [5.678, 4.491, 20.982], [3.928, 1.635, 22.992], [3.93, 9.694, 22.941], [3.374, 2.062, 17.704], [7.427, 1.637, 22.989], [9.176, 9.736, 20.981], [8.694, 6.753, 16.212], [5.649, 9.781, 18.882], [9.179, 4.485, 20.98], [0.428, 1.634, 22.995], [4.086, 5.675, 18.915], [2.375, 2.308, 14.598], [4.214, 8.422, 19.326], [9.178, 5.738, 22.563], [1.623, 1.481, 16.567], [0.429, 8.322, 21.463], [2.18, 4.484, 20.984], [2.567, 0.846, 13.393], [7.175, 5.598, 11.999], [5.834, 2.956, 13.151], [0.491, 0.741, 16.842], [7.2, 1.423, 12.707], [9.863, 2.459, 11.811], [2.665, 10.401, 12.386], [1.154, 3.89, 13.144], [3.748, 3.763, 14.118], [8.688, 9.0, 17.154], [0.796, 7.256, 18.64], [6.58, 4.976, 13.046], [10.492, 0.638, 18.092], [7.875, 4.873, 11.058], [9.489, 0.955, 14.925], [7.279, 7.923, 12.827], [0.319, 8.241, 14.368], [8.591, 3.967, 17.019], [7.818, 5.195, 14.98], [3.961, 2.024, 15.796]]}, "structure_after_r2SCAN": {"cell_angstrom": [10.5, 10.5, 28.0], "elements": "O O O O Si O O Si O Si O Si O O O O O Si Si O O Si Si Si O Si O O O Si O O O Si Si O O O Si O Si O O Si O Si O O Si O O O O O Si O O O O O O Si O Si Si O O O Si O O Si O O Hf O O O O O Hf O Hf Hf O O O Hf Hf O Hf Hf O O Hf Hf O O O O O O O O O Hf O O Hf Hf O O O O O O O Hf O O O Hf Hf Hf O Hf Hf O O O Hf O O O Hf O O O Hf O Hf O Hf O O B Lu B O O B O O O B O O O B B O O Lu O", "tags": "11101010110011101010101001111111010100000111000000000001100111001111000111221212221211212222211111112212122121221211212111211122221221122111212211111111111111111111", "positions_angstrom": [[2.564, 5.1, 11.203], [8.237, 8.309, 9.578], [8.95, 10.311, 11.178], [5.884, 2.443, 5.276], [10.075, 3.188, 13.197], [0.564, 1.267, 5.191], [10.392, 1.982, 14.252], [8.22, 1.629, 8.076], [8.993, 6.041, 8.961], [2.954, 5.974, 9.9], [4.979, 0.571, 7.042], [3.121, 4.092, 7.459], [6.97, 9.267, 12.454], [0.285, 9.14, 9.463], [1.534, 6.661, 12.924], [8.508, 2.124, 5.037], [10.082, 8.122, 11.753], [9.2, 8.319, 5.654], [1.535, 8.37, 8.772], [8.0, 7.351, 5.048], [5.477, 0.766, 9.675], [5.835, 0.018, 8.295], [9.487, 8.949, 10.444], [1.862, 1.843, 8.554], [3.276, 1.653, 5.408], [4.295, 8.044, 8.737], [8.455, 1.86, 9.632], [3.326, 4.888, 8.809], [10.375, 5.459, 11.385], [1.286, 5.284, 12.156], [9.961, 3.849, 9.533], [1.66, 6.881, 9.466], [7.012, 6.582, 7.325], [9.279, 5.125, 10.229], [3.934, 6.487, 5.946], [3.017, 9.025, 8.985], [9.583, 1.3, 7.273], [5.411, 6.386, 5.252], [4.66, 1.943, 6.226], [0.157, 7.94, 5.004], [6.974, 6.236, 5.723], [1.905, 9.239, 12.396], [3.16, 1.888, 9.459], [9.88, 2.38, 10.174], [1.915, 0.639, 7.462], [9.534, 1.0, 5.67], [1.792, 3.168, 7.591], [2.84, 7.321, 5.087], [8.152, 7.243, 8.285], [7.395, 0.229, 7.888], [2.162, 9.77, 5.201], [4.149, 7.168, 7.388], [7.429, 4.682, 5.405], [3.195, 5.057, 6.171], [1.643, 8.293, 5.584], [3.528, 0.067, 11.333], [4.248, 6.976, 9.984], [9.048, 9.944, 5.402], [7.467, 2.858, 7.318], [7.761, 7.614, 13.962], [4.615, 2.496, 11.523], [7.944, 0.08, 12.461], [4.41, 3.12, 7.315], [1.981, 0.748, 5.816], [4.218, 1.332, 10.54], [0.651, 1.594, 9.606], [5.622, 8.927, 8.546], [9.066, 4.252, 13.739], [7.337, 3.072, 5.71], [9.196, 7.953, 7.256], [1.437, 8.235, 7.181], [0.831, 8.12, 12.824], [3.73, 6.309, 15.738], [0.11, 8.419, 19.012], [2.075, 0.553, 22.414], [0.323, 6.952, 22.838], [5.927, 5.904, 16.997], [2.079, 9.8, 20.83], [7.563, 5.935, 18.931], [5.576, 9.807, 20.826], [9.074, 0.554, 22.412], [5.576, 7.28, 21.027], [8.944, 10.074, 18.7], [5.575, 0.557, 22.411], [1.945, 7.113, 17.94], [8.332, 1.557, 15.557], [5.575, 2.03, 21.021], [4.349, 4.431, 15.747], [7.326, 8.394, 21.31], [7.326, 4.511, 22.783], [5.575, 5.806, 22.415], [0.327, 3.139, 21.312], [3.827, 4.511, 22.787], [10.264, 0.126, 15.696], [9.114, 8.649, 15.134], [7.233, 2.468, 16.891], [2.574, 4.091, 16.913], [5.668, 8.518, 17.125], [6.302, 3.612, 15.225], [8.876, 10.412, 13.87], [0.325, 4.509, 22.783], [9.076, 7.275, 21.017], [7.397, 3.344, 19.113], [7.328, 6.954, 22.837], [7.36, 8.66, 19.21], [7.326, 3.144, 21.309], [2.075, 7.272, 21.024], [0.394, 3.556, 19.113], [3.824, 8.392, 21.314], [9.149, 4.558, 18.72], [7.326, 9.762, 22.785], [0.324, 9.759, 22.781], [5.282, 3.279, 17.47], [2.076, 2.022, 21.022], [7.296, 0.708, 18.215], [4.251, 0.586, 18.135], [3.823, 6.952, 22.842], [5.81, 4.751, 18.761], [9.077, 2.025, 21.023], [0.087, 6.038, 18.602], [3.439, 3.287, 19.234], [2.042, 4.877, 18.722], [3.825, 3.143, 21.312], [7.352, 7.38, 17.537], [7.078, 7.002, 11.775], [3.988, 7.262, 17.443], [2.075, 5.803, 22.416], [5.575, 4.558, 20.828], [3.825, 1.702, 22.838], [3.827, 9.761, 22.787], [3.28, 2.12, 17.583], [7.324, 1.704, 22.836], [9.073, 9.803, 20.827], [8.65, 6.792, 16.132], [5.557, 9.824, 18.731], [9.076, 4.552, 20.826], [0.325, 1.701, 22.841], [4.002, 5.75, 18.758], [2.285, 2.346, 14.484], [4.099, 8.5, 19.166], [9.075, 5.805, 22.41], [1.539, 1.524, 16.458], [0.326, 8.389, 21.309], [2.078, 4.551, 20.831], [2.498, 0.857, 13.32], [7.147, 5.636, 11.916], [5.818, 2.987, 13.075], [0.411, 0.79, 16.746], [7.184, 1.453, 12.602], [9.841, 2.478, 11.778], [2.647, 10.392, 12.343], [1.101, 3.914, 13.125], [3.665, 3.811, 13.989], [8.577, 9.064, 17.03], [0.691, 7.305, 18.489], [6.528, 5.03, 12.961], [10.406, 0.708, 17.994], [7.867, 4.888, 11.011], [9.413, 0.982, 14.848], [7.246, 7.959, 12.729], [0.31, 8.28, 14.343], [8.49, 4.011, 16.875], [7.738, 5.246, 14.908], [3.871, 2.091, 15.676]]}, "run_times": ["melt and quench of 2 cells with the learned potential PET-MAD, 64 runs (164 atoms): 1,990 to 3,538 s each on 4 vCPUs (AMD EPYC, Intel Xeon).", "r²SCAN relaxation, 128 runs (164 atoms): 103 to 1,039 s each on 16 vCPUs (AMD EPYC, Intel Xeon).", "HSE06 single point, 4 runs (164 atoms): 439 to 869 s each on 16 vCPUs (AMD EPYC, Intel Xeon)."]}